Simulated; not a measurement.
{"guest": "F", "face": "ε-TaN(10-11)", "about": "F in place of Ta, from the face inwards. That bears on whether it gathers at the face of a growing film of TaN, or is buried in it. The face was cut from the crystal with a = 5.21, c = 2.91 Å, with N outermost.", "method": "Plane-wave PAW DFT in VASP 6.6.1, with its usual datasets at 450 eV. rev-vdW-DF2 made the structures, from the proposals of the learned potential PET-MAD. RPBE, BEEF-vdW and r²SCAN+rVV10 are single points on those, with all lengths scaled to each one's own lattice. The face is an ideal one, in a small cell with no other defect, and energies are electronic unless they say otherwise. The slab is Ta45N45, 11.6 Å thick with its lowest 33 atoms held, in a cell of 0.84 nm² by 25.2 Å. Its k-mesh is 2×2 shifted for structures and 4×4 shifted for energies, which are extrapolated from a Gaussian smearing of 0.2 eV, and have a dipole correction. The slab's runs have no spin, and each state was tested for a magnet from one start in rev-vdW-DF2. Against rev-vdW-DF2's, lengths are +0.8% in RPBE, +0.4% in BEEF-vdW, -0.2% in r²SCAN+rVV10. The guest is counted from HF less ½ H2, in the gas, and the atom that it replaces from solid Ta, which needn't be in equilibrium with this compound.", "search": "One Ta atom was replaced in each of 4 of its planes, which belong to 2 unlike sublattices. Energies are compared within each. At each site, PET-MAD relaxed 32 starts up to 1.5 Å off the site, and DFT the lowest one or two that stayed within 2.4 Å of it and left the other atoms on theirs. Any structure in which whole planes of the film had slid was set aside, even if lower, since these values are for the unfaulted film. The guest may be lower between the atoms, on top of the face, or where a neighbour has filled the site, none of which is sought here, and nor is any barrier.", "known_errors": ["Our check against measurements, mostly quoted ones, had only lone atoms in pure metals, with no halogen and only two on a lattice site. It added the interstitials' zero-point energies. For the deepest H's energy against the enthalpy of solution in the bulk, in 14 cases (H), rev-vdW-DF2 was off by a mean 0.11 eV (24% of their mean size), and by 21% in the changes between them, which met our mark. The first figure is 42% in RPBE, 52% in BEEF-vdW and 23% in r²SCAN+rVV10. For the face's state against the deepest, beside the enthalpy of segregation, in 15 cases (C, S, Si and H), rev-vdW-DF2 was off by a mean 0.29 eV (23% of their mean size), and by 56% in the changes between them, which missed our mark. The first figure is 25% in RPBE, 25% in BEEF-vdW and 30% in r²SCAN+rVV10. Those on a lattice site were off by 0.70 eV (50%) and 0.75 eV (79%), against measurements that we had marked beforehand as weak.", "In random samples, the differences between a case's states and tops moved by a mean 0.01 eV (1% of their mean size) and at most 0.10 eV, in 174 cases, with two more k-points each way in rev-vdW-DF2. Lone atoms' formation energies then moved by a mean 0.01 eV (1% of their mean size) and at most 0.14 eV, in 171 cases. The Bader charges' grid wasn't tested.", "Our DFT code, a second code with its own datasets, differed on the energies between states and tops by a mean 0.02 eV (1% of their mean size) and at most 0.14 eV, in 122 cases, and in r²SCAN+rVV10 by a mean 0.02 eV (1% of their mean size) and at most 0.15 eV, in 122 cases. It didn't repeat the formation energies.", "On lattice sites, a larger slab moved those differences in rev-vdW-DF2 by a mean 0.11 eV (13% of their mean size) and at most 0.53 eV, in 18 cases, and the formation energies by a mean 0.09 eV (5% of their mean size) and at most 0.59 eV, in 20 cases.", "Between the atoms, a larger slab moved those differences in rev-vdW-DF2 by a mean 0.08 eV (4% of their mean size) and at most 0.37 eV, in 9 cases, and the formation energies by a mean 0.05 eV (4% of their mean size) and at most 0.20 eV, in 9 cases.", "With three times the starts, on the same potential, 1 of 119 states and 1 of 15 tops were new or over 0.05 eV lower."], "sites": [{"site_under_the_outermost_atoms_Å": 0.6, "sublattice": "A", "the_guest_lies": "beside or over the vacancy, rather than in it", "formation_energy_eV": {"rev-vdW-DF2": 0.35, "RPBE": 0.11, "BEEF-vdW": -0.11, "r²SCAN+rVV10": 0.26, "range": "0.46 eV, 222% of their mean size", "signs": "differ"}, "energy_over_that_at_3.7_Å_eV": {"rev-vdW-DF2": -3.43, "RPBE": -3.52, "BEEF-vdW": -3.51, "r²SCAN+rVV10": -3.37, "range": "0.15 eV, 4% of their mean size", "signs": "agree"}, "in_rev-vdW-DF2": {"move_off_the_site_Å": 2.21, "height_over_the_clean_face's_outermost_atoms_Å": 0.51, "nearest_neighbours_Å": {"Ta": [1.93]}, "bader_charge_e": -0.67, "largest_move_of_a_film_atom_Å": 0.22, "it_and_its_neighbours_Å": "F 0.00 0.00 0.51; Ta 0.96 -0.19 -1.16"}}, {"site_under_the_outermost_atoms_Å": 0.9, "sublattice": "B", "the_guest_lies": "beside or over the vacancy, rather than in it", "formation_energy_eV": {"rev-vdW-DF2": 1.66, "RPBE": 1.47, "BEEF-vdW": 1.29, "r²SCAN+rVV10": 1.63, "range": "0.37 eV, 24% of their mean size", "signs": "agree"}, "energy_over_that_at_3.3_Å_eV": {"rev-vdW-DF2": -2.74, "RPBE": -2.9, "BEEF-vdW": -2.89, "r²SCAN+rVV10": -2.73, "range": "0.17 eV, 6% of their mean size", "signs": "agree"}, "in_rev-vdW-DF2": {"move_off_the_site_Å": 2.24, "height_over_the_clean_face's_outermost_atoms_Å": 0.23, "nearest_neighbours_Å": {"Ta": [2.14, 2.25], "N": [2.42]}, "bader_charge_e": -0.72, "largest_move_of_a_film_atom_Å": 1.18, "it_and_its_neighbours_Å": "F 0.00 0.00 0.23; Ta 1.79 -0.85 -0.58; Ta 0.42 1.68 -1.20; N 2.11 1.13 -0.07"}}, {"site_under_the_outermost_atoms_Å": 3.3, "sublattice": "B", "the_guest_lies": "beside or over the vacancy, rather than in it", "formation_energy_eV": {"rev-vdW-DF2": 4.39, "RPBE": 4.37, "BEEF-vdW": 4.18, "r²SCAN+rVV10": 4.36, "range": "0.21 eV, 5% of their mean size", "signs": "agree"}, "in_rev-vdW-DF2": {"move_off_the_site_Å": 1.66, "height_over_the_clean_face's_outermost_atoms_Å": -4.33, "nearest_neighbours_Å": {"Ta": [2.08, 2.18, 2.22], "N": [2.35, 2.38, 2.43, 2.44, 2.48]}, "bader_charge_e": -0.72, "largest_move_of_a_film_atom_Å": 0.31, "it_and_its_neighbours_Å": "F 0.00 0.00 -4.33; Ta 0.42 -1.39 -5.81; Ta -2.06 -0.25 -3.65; Ta -0.56 1.90 -5.34; N 1.32 1.95 -4.33; N -0.59 -0.74 -2.15; N -1.29 -2.01 -4.78; N -1.33 1.77 -3.30; N 0.43 0.47 -6.73"}}, {"site_under_the_outermost_atoms_Å": 3.7, "sublattice": "A", "the_guest_lies": "beside or over the vacancy, rather than in it", "formation_energy_eV": {"rev-vdW-DF2": 3.78, "RPBE": 3.63, "BEEF-vdW": 3.4, "r²SCAN+rVV10": 3.63, "range": "0.38 eV, 11% of their mean size", "signs": "agree"}, "in_rev-vdW-DF2": {"move_off_the_site_Å": 1.82, "height_over_the_clean_face's_outermost_atoms_Å": -4.44, "nearest_neighbours_Å": {"Ta": [2.07, 2.1, 2.11], "N": [2.34, 2.35, 2.39, 2.42, 2.45, 2.45]}, "bader_charge_e": -0.71, "largest_move_of_a_film_atom_Å": 0.26, "it_and_its_neighbours_Å": "F 0.00 0.00 -4.44; Ta -0.30 1.85 -5.32; Ta 0.76 -1.42 -5.79; Ta 1.72 -0.04 -3.22; N 0.06 -0.75 -2.23; N -0.91 -2.13 -4.84; N -0.92 1.88 -3.28; N -1.88 0.50 -5.87; N 1.68 1.78 -4.26; N 0.77 0.45 -6.73"}}], "doubts": ["Some of these results are doubtful; see the notes after them."], "notes_on_the_results": {"doubts": ["The state at 0.6 Å isn't the lowest that was found. A structure with the guest over 2.4 Å from the site lies 1.01 eV lower, in rev-vdW-DF2 on the structures' mesh, and such structures weren't sought for themselves.", "The state at 0.9 Å isn't the lowest that was found. A structure with the guest over 2.4 Å from the site lies 1.40 eV lower, in rev-vdW-DF2 on the structures' mesh, and such structures weren't sought for themselves.", "The state at 3.7 Å isn't the lowest that was found. A structure with one of the film's atoms moved by over 1.5 Å lies 0.52 eV lower, in rev-vdW-DF2 on the structures' mesh, and such structures weren't sought for themselves."]}, "run_times": ["rev-vdW-DF2 single points on a crystal at several volumes in VASP, 2 runs (1 to 6 atoms): 398 to 472 s each on 16 vCPUs (AMD EPYC).", "RPBE single points on a crystal at several volumes in VASP, 2 runs (1 to 6 atoms): 25 to 100 s each on 16 vCPUs (AMD EPYC).", "BEEF-vdW single points on a crystal at several volumes in VASP, 2 runs (1 to 6 atoms): 386 to 478 s each on 16 vCPUs (AMD EPYC).", "r²SCAN+rVV10 single points on a crystal at several volumes in VASP, 2 runs (1 to 6 atoms): 97 to 345 s each on 16 vCPUs (AMD EPYC, Intel Xeon).", "a search with the learned potential PET-MAD, 5 runs (90 atoms): 92 to 159 s each on 16 vCPUs (AMD EPYC).", "rev-vdW-DF2 relaxation of a slab in VASP, with the learned potential PET-MAD choosing the steps, 10 runs (90 atoms): 693 to 1,357 s each on 16 vCPUs (AMD EPYC, Intel Xeon).", "rev-vdW-DF2 single point on a slab in VASP, with Bader's charges by critic2, 6 runs (90 atoms): 818 to 1,426 s each on 16 vCPUs (AMD EPYC, Intel Xeon).", "RPBE, BEEF-vdW and r²SCAN+rVV10 single points on a slab in VASP, 5 runs (90 atoms): 3,337 to 6,563 s each on 16 vCPUs (AMD EPYC, Intel Xeon).", "rev-vdW-DF2 test for spin in VASP, 5 runs (90 atoms): 1,030 to 1,698 s each on 16 vCPUs (AMD EPYC, Intel Xeon).", "rev-vdW-DF2 relaxation of a molecule, and its single points in four functionals, in VASP, 2 runs (2 atoms): 132 to 278 s each on 16 vCPUs (AMD EPYC, Intel Xeon)."]}